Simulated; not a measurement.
{"series": "Knocking the modifier's own atom off bare Ge(100), with buckled dimers (p(2×2)), along the normal (12 in the cell, or 9.4 per nm²)", "what_changes": "the modifier, and with it the site", "about": "These values are gathered from the members' own records, and the series may have further members that aren't given here. A pair of members is compared in the methods that have both. The methods disagree on it if two put it in opposite orders, each by more than any stated margin, and it's otherwise too close to tell if one is within that margin. Signs are counted likewise. A percentage is null where the mean size is within the margin. Agreement between methods doesn't show that they're right.", "quantities": [{"quantity": "the least kick that takes it off, in eV", "methods_and_checks": ["Molecular dynamics in r²SCAN in VASP, on few k-points, with each threshold found to within 3%. Where surfaces are compared, each has one site, chosen for its few bonds to the host, and beside a foreign atom if any is. It needn't be the easiest site. A group's atoms all get the same velocity, and the threshold for a recoil of just one of them could be quite different. A sample was searched again in other functionals. Three thresholds in r²SCAN were checked against electron-beam damage. A threshold's largest part is the energy to free an atom, which was checked by 24 elements' cohesive energies, without zero-point or spin–orbit terms. In r²SCAN those are a mean of 0.36 eV (6%) off, and the differences between elements 0.51 eV (25%), of which 94% have the right sign. The three thresholds meet the marks that were set beforehand, but those differences miss theirs, of 20%, so a comparison between elemental solids is rough."], "members": [{"member": "added Cl: Cl from atom 72, with 1 bond to Ge", "note": "Cl₂Ge leaves. Its own record lists doubts.", "r²SCAN": 3.81}, {"member": "added F: F from atom 55, with 1 bond to Ge", "r²SCAN": 5.32}]}, {"quantity": "the frozen removal energy, in eV", "methods_and_checks": ["In VASP, on few k-points. The energy to take the kicked atoms far away with every atom frozen, theirs and the slab's, as single points on the r²SCAN structure. The slab and the free atoms are each neutral, and each the lowest that a few starting spins led to. The other methods start from r²SCAN's electronic states, and only rVV10 has long-range dispersion. Nothing relaxes, so it's more than a desorption energy. It can't be measured."], "members": [{"member": "added Cl: Cl from atom 72, with 1 bond to Ge", "note": "Its own record lists doubts.", "r²SCAN": 3.46, "r²SCAN+rVV10": 3.56, "PBEsol": 3.69, "RPBE": 3.11, "HSE06": 3.45}, {"member": "added F: F from atom 55, with 1 bond to Ge", "r²SCAN": 4.95, "r²SCAN+rVV10": 5.0, "PBEsol": 5.25, "RPBE": 4.66, "HSE06": 4.77}], "agreement": {"margin": 0.1, "all methods": {"on_each_member's_sign": {"agree": 2, "disagree": 0}, "on_each_pair's_order": {"agree": 1, "disagree": 0}}, "r²SCAN+rVV10 against r²SCAN": {"on_each_member's_sign": {"agree": 2, "disagree": 0}, "on_each_pair's_order": {"agree": 1, "disagree": 0}, "mean_difference": 0.075, "mean_absolute_difference_as_percent_of_the_mean_size": 1.8, "mean_absolute_difference_in_changes_between_members_as_percent_of_their_mean_size": 3.4}, "PBEsol against r²SCAN": {"on_each_member's_sign": {"agree": 2, "disagree": 0}, "on_each_pair's_order": {"agree": 1, "disagree": 0}, "mean_difference": 0.265, "mean_absolute_difference_as_percent_of_the_mean_size": 6.3, "mean_absolute_difference_in_changes_between_members_as_percent_of_their_mean_size": 4.7}, "RPBE against r²SCAN": {"on_each_member's_sign": {"agree": 2, "disagree": 0}, "on_each_pair's_order": {"agree": 1, "disagree": 0}, "mean_difference": -0.32, "mean_absolute_difference_as_percent_of_the_mean_size": 7.6, "mean_absolute_difference_in_changes_between_members_as_percent_of_their_mean_size": 4.0}, "HSE06 against r²SCAN": {"on_each_member's_sign": {"agree": 2, "disagree": 0}, "on_each_pair's_order": {"agree": 1, "disagree": 0}, "mean_difference": -0.095, "mean_absolute_difference_as_percent_of_the_mean_size": 2.3, "mean_absolute_difference_in_changes_between_members_as_percent_of_their_mean_size": 11.4}}}]}